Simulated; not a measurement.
{"formula": "Zr2GeC", "space_group": "P6_3/mmc", "property": "band gap", "method": {"name": "HSE06, without phonons or spin–orbit coupling", "program": "dft", "known_error": "In our tests HSE06 closed several narrow gaps, of up to 0.3 eV, and an optical one of 0.75 eV. A zero can also be false where the real crystal has a lower symmetry."}, "structure": {"cell": {"a": 3.343, "c": 13.69}, "sites": [["Zr", "4f", "1/3", "2/3", 0.593], ["Ge", "2c", "1/3", "2/3", 0.25], ["C", "2a", 0, 0, 0]], "relaxed_in": "r²SCAN", "starting_structure": "a calculated one from the Open Quantum Materials Database"}, "values": {"band_gap_eV": 0.0}, "ground_state": {"method": "r²SCAN", "program": "dft", "energy_above_hull_meV_per_atom": 43, "band_gap_eV": 0.0, "magnetic_order": "none"}, "run_times": {"this_property": ["HSE06 single point with band energies (8 atoms, 128 k-points, bands at 6 k-points): 22 s on 16 vCPUs (AMD EPYC)."]}}